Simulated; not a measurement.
{"formula": "MnRuSn4", "space_group": "I4/mcm", "property": "relaxed structure and formation energy", "method": {"name": "r²SCAN", "program": "dft", "known_error": "On magnetic metals in our tests, it missed measured formation enthalpies by 0.08 eV per atom and volumes by 2% on average. Its competing phases and elements may have used any of our builds. Put on one zero, their energies agreed within 0.13 meV per atom in nine of ten, but about one magnetic run in fifty ended in another state."}, "notes": ["A learned potential took the relaxation's first steps, and DFT finished it. No distortion of lower symmetry was looked for, except any that an order of spins or orbitals brings, so the crystal may be unstable against one.", "The values with spin–orbit coupling rest on a further run, with no atom moved and the spins started along c. All the others leave it out.", "The hull is built from a list of measured and predicted phases of these elements, in the same method. Most of those were relaxed by a learned potential and then loosely by DFT, which in a few left the potential's cell as it was.", "In our tests the cohesive energies of 22 transition metals missed by 0.4 eV per atom on average, and a compound carries its elements' errors in proportion.", "The states at the Fermi level are averaged over about 0.1 eV.", "Our list of phases has no other structure of this formula, so none was compared.", "r²SCAN puts grey tin, the reference for Sn, about 0.1 eV per atom too far below white tin, the metal (against the real difference in Mehl et al., arXiv:2010.07168). So a metal's formation energy can be about 0.1 eV too high for each Sn atom, as our fit to measured intermetallics also finds, with a wide scatter. That changes its energy above the hull only where elemental Sn is a competing phase.", "r²SCAN can give a metal moments that are too large, or that the real one lacks, and can choose the wrong order."], "structure": {"cell": {"a": 6.666, "c": 11.219}, "sites": [["Mn", "4c", 0, 0, 0], ["Ru", "4a", 0, 0, 0.25], ["Sn", "16l", 0.1565, 0.6565, 0.1361]], "relaxed_in": "r²SCAN", "before_relaxation": {"source": "a calculated one from the Alexandria database", "space_group": "I4/mcm", "cell": {"a": 6.661, "c": 11.315}, "sites": [["Mn", "4c", 0, 0, 0], ["Ru", "4a", 0, 0, 0.25], ["Sn", "16l", 0.1575, 0.6575, 0.1348]]}}, "values": {"formation_energy_eV_per_atom": -0.137, "energy_above_hull_meV_per_atom": 0, "cohesive_energy_eV_per_atom": 3.9, "band_gap_eV": 0.0, "states_at_fermi_level_per_eV_per_atom": 0.11, "unenhanced_sommerfeld_coefficient_mJ_per_K2_per_mol_of_atoms": 0.26, "density_g_per_cm3": 8.41, "volume_Å3_per_atom": 20.77, "magnetic_order": "antiferromagnetic", "kind_of_order_is_decided_in_this_method": true, "net_moment_μB_per_formula_unit": 0.0, "formation_energy_with_spin_orbit_eV_per_atom": -0.134, "band_gap_with_spin_orbit_eV": 0.0, "states_at_fermi_level_with_spin_orbit_per_eV_per_atom": 0.11, "dimensions_of_bonding": 3, "is_polar": false, "nearest_neighbours_Å": {"Mn–Ru": 2.8, "Ru–Sn": 2.82}, "neighbours": {"Mn": "2 Ru at 2.80 Å and 8 Sn at 2.94 Å", "Ru": "2 Mn at 2.80 Å and 8 Sn at 2.82 Å", "Sn": "2 Ru at 2.82 Å, 2 Mn at 2.94 Å and 5 Sn at 2.95 to 3.30 Å"}, "lowest_mixture_of_other_formulas": [{"formula": "Ru3Sn7", "space_group": "Im-3m", "share_of_atoms": 0.556, "formation_energy_eV_per_atom": -0.166, "structure_is_from": "the Materials Project"}, {"formula": "Mn3Sn2", "space_group": "Pnma", "share_of_atoms": 0.278, "formation_energy_eV_per_atom": -0.062, "structure_is_from": "the Materials Project"}, {"formula": "Sn", "share_of_atoms": 0.167}], "energy_above_that_mixture_meV_per_atom": -28}, "notes_on_the_results": {"notes": ["The formation energy is relative to antiferromagnetic δ-Mn (lower in r²SCAN than its usual form), hcp Ru and grey Sn.", "It has no gap, as the valence and conduction bands overlap, by at least 0.39 eV.", "With spin–orbit coupling it has no gap, as the valence and conduction bands overlap by at least 0.38 eV. Without it there is none, as they overlap by at least 0.39 eV. The two overlaps come from different k-points, so a change in them needn't all be the coupling's."]}, "run_times": {"relaxation_and_ground_state": ["The learned potential PET-OMat, first guess at the structure, which DFT may not use (12 atoms): 12 s on 4 vCPUs (AMD EPYC).", "r²SCAN single point, 4 runs (12 atoms, spin-polarised): from 13 s (36 k-points) to 23 s (6×6×6 k-mesh, light settings) on 4 vCPUs (Intel Xeon), summing to 80 s.", "r²SCAN single point, 8 runs (spin-polarised): from 7 s (12 atoms, 200 k-points, light settings) to 58 s (24 atoms, 108 k-points, light settings) on 16 vCPUs (Intel Xeon), summing to 2.9 min.", "r²SCAN relaxation, 3 runs (12 atoms, spin-polarised): from 10 s (144 k-points, 5 steps) to 24 s (432 k-points, 4 steps) on 16 vCPUs (Intel Xeon), summing to 49 s.", "r²SCAN single point with band energies, 3 runs (12 atoms, 432 k-points, spin-polarised): from 23 s (bands at 60 k-points) to 70 s (bands at 126 k-points) on 16 vCPUs (Intel Xeon), summing to 2.2 min.", "r²SCAN single point with density of states (12 atoms, 75 k-points, 600-point k-mesh for the density of states, spin-polarised): 18 s on 16 vCPUs (Intel Xeon).", "r²SCAN+SOC single point with density of states (12 atoms, 75 k-points, 600-point k-mesh for the density of states): 38 s on 16 vCPUs (Intel Xeon).", "r²SCAN+SOC single point with band energies (12 atoms, 75 k-points, bands at 12 k-points): 20 s on 16 vCPUs (Intel Xeon).", "Together these used 2.0 vCPU-hours."]}}